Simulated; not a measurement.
{"material": "amorphous SiO₂/largely crystalline HfO₂ with an oxide layer of 75% Ga and 25% Sn", "family": "dipole layers between amorphous silica and largely crystalline hafnia", "design": {"dopant": "Ga", "codopant": "Sn", "share": 25}, "added_cations_1e14_per_cm2": {"Ga": 5.44, "Sn": 1.81}, "method": "Learned potentials made this structure. NEP89 quenched the two films, and PET-MAD relaxed them, and then, with every mass set to 25 u, melted the middle of the stack at 5000 K, held it at 3200 K for 4.5 ps, cooled it to 1400 K in 9 ps and then to 100 K, and relaxed it. r²SCAN at 500 eV (PAW, Γ point, dipole correction) then relaxed it for up to 12 steps, towards 0.12 eV/Å. Atoms tagged 0 stayed where the potentials put them, and those tagged 2 moved as one body. The undoped stacks' and crystalline oxides' values were calculated beforehand in the DFT code, with the same PAW files. A threshold shift is the vacuum step of a blank, which is the same stack with a layer of HfO₂, less this stack's.", "check_against_measurements": "This method missed its check: for six elements, differences between mean shifts were 0.32 V off, where 0.25 was allowed and predicting no change gives 0.44. That supports a large change's direction, and not its size. The other quantities are unchecked. No measured shift was compared for Ga. No measured shift was compared for Sn.", "limits": "There is no silicon channel, gate metal or fixed charge, and the layer was put at the interface by hand. The potentials have no explicit long-range electrostatics. PET-MAD's energies favour large dipoles more than r²SCAN's do, so it probably exaggerates differences between layers. The slab's free faces can set its gap. The melt's height is fixed by an assumed volume for each oxide, which the added thickness mostly repeats.", "note": "This is one small glass. Its step scatters from glass to glass by 0.6 to 1.2 V, depending on the layer, so only the mean of many is a prediction. A state's shares are as the DFT code divides it among the atoms, and another division would give other shares.", "zero_of_the_shifts": "The blank only adds HfO₂ to HfO₂, which should shift nothing, yet its vacuum step lies 0.26 ± 0.05 V from that of the stack with no layer, for an unknown cause. So the zero of these shifts is unsure by about that much, and those from the blank were mostly more negative than the measured ones.", "threshold_shift_of_all_cells_V": {"mean": 0.078, "standard_error": 0.067, "cells": 119, "mean_from_the_stack_with_no_layer": 0.344}, "r2SCAN": {"vacuum_step_hafnia_less_silica_eV": -0.893, "slab_gap_eV": 3.723, "highest_filled_state_shares": {"O": 0.95, "Si": 0.01, "Hf": 0.0, "Ga": 0.04, "Sn": 0.0}, "lowest_empty_state_shares": {"O": 0.57, "Si": 0.05, "Hf": 0.06, "Ga": 0.21, "Sn": 0.11}, "threshold_shift_V": -0.715, "largest_force_left_eV_per_angstrom": 0.338, "dopants": {"Ga": {"effective_coordination_number": 3.8, "oxygen_bond_angstrom": 1.858, "share_of_its_oxygens_on_Si": 0.39, "share_of_its_oxygens_on_Hf": 0.39}, "Sn": {"effective_coordination_number": 4.39, "oxygen_bond_angstrom": 1.968, "share_of_its_oxygens_on_Si": 0.56, "share_of_its_oxygens_on_Hf": 0.33}}, "Si_O_Si_bridges": 42, "oxygens_on_one_Si": 12, "O_O_bonds": 0}, "structure_from_the_learned_potentials": {"cell_angstrom": [10.5, 10.5, 29.0], "elements": "O O O Si O Si O Si O O O Si Si O Si O Si O O Si O O O Si Si O O O Si Si O Si O Si O Si O Si O Si O O Si O Si O O O O Si O O O O O O O O O O Si O Si O Si O O O O O Si O Hf Hf O Hf O O O O O O Hf O Hf Hf O Hf O Hf O O O O O Hf Hf Hf O O Hf O Hf O O O O Hf Hf O O O Hf O O O Hf O O Hf O O O Hf O O O O O O Hf O Hf O O O Hf O O Hf O O Hf O Ga O O O O O Sn O Ga Sn O O O Ga Ga O O O Ga O Ga", "tags": "111010011010001111101001000000111001010101100100101101010011110010001110222112122122121111221112111212121121212122121122212221212111212212121221111111111111111111111", "positions_angstrom": [[2.988, 5.686, 10.259], [4.447, 4.506, 15.585], [2.31, 9.758, 10.063], [3.048, 6.274, 8.678], [4.681, 0.172, 10.041], [3.704, 4.766, 6.212], [3.866, 1.414, 7.723], [3.507, 10.186, 11.062], [10.425, 9.229, 12.88], [5.513, 8.206, 5.598], [5.097, 3.771, 10.213], [8.765, 9.824, 6.531], [5.03, 0.634, 8.54], [2.208, 0.648, 5.774], [10.277, 8.434, 11.457], [7.619, 10.03, 11.658], [5.703, 7.319, 9.244], [8.804, 7.725, 11.365], [8.58, 1.489, 10.008], [8.962, 6.721, 6.722], [0.723, 2.969, 11.554], [8.94, 5.704, 8.001], [10.147, 10.12, 5.686], [3.555, 4.069, 10.598], [7.987, 1.631, 8.517], [7.657, 6.452, 5.751], [0.04, 3.918, 9.159], [5.44, 9.821, 7.648], [5.764, 9.775, 6.041], [8.961, 4.293, 8.798], [6.86, 0.456, 15.992], [7.346, 8.459, 11.487], [0.77, 1.347, 9.373], [3.611, 1.467, 6.123], [2.461, 5.691, 5.61], [8.262, 10.018, 16.014], [8.666, 0.412, 7.72], [8.192, 1.013, 11.499], [1.766, 6.825, 7.856], [0.96, 10.244, 9.343], [6.324, 6.992, 7.795], [7.869, 4.37, 10.021], [6.82, 3.09, 13.166], [6.371, 1.542, 8.59], [6.106, 6.777, 6.19], [2.41, 4.701, 17.58], [8.414, 3.063, 7.868], [5.112, 5.533, 5.787], [2.544, 3.186, 9.722], [1.471, 6.856, 6.247], [6.478, 8.454, 10.082], [10.304, 9.462, 10.172], [4.819, 0.511, 5.446], [4.19, 7.723, 19.74], [8.879, 8.308, 7.127], [6.52, 4.489, 12.329], [3.632, 4.993, 7.833], [3.628, 3.132, 5.8], [0.951, 7.327, 11.384], [9.492, 1.101, 12.43], [10.18, 0.193, 13.575], [6.588, 7.812, 12.788], [1.202, 9.896, 6.193], [1.726, 8.403, 5.713], [6.42, 4.635, 10.71], [1.096, 9.805, 7.797], [4.09, 7.516, 8.876], [7.354, 10.024, 5.714], [7.056, 2.033, 11.969], [5.077, 10.204, 13.449], [0.958, 2.834, 9.97], [10.402, 6.494, 5.98], [4.097, 9.481, 23.12], [9.354, 9.476, 23.132], [5.244, 0.728, 23.554], [3.005, 9.413, 19.376], [1.676, 4.167, 19.899], [0.318, 2.476, 21.736], [4.139, 0.685, 19.422], [5.569, 5.98, 21.735], [5.24, 4.231, 23.549], [9.834, 2.425, 17.941], [4.093, 5.978, 23.119], [8.1, 2.476, 21.549], [5.381, 0.525, 17.748], [1.435, 0.728, 22.018], [4.284, 4.245, 19.823], [5.614, 7.721, 18.325], [7.377, 5.585, 15.055], [3.09, 5.795, 19.374], [0.321, 9.478, 21.737], [8.095, 5.98, 21.548], [1.334, 9.384, 18.016], [9.391, 8.096, 19.473], [4.672, 2.705, 17.942], [1.43, 7.727, 22.014], [5.803, 4.421, 18.292], [3.134, 2.506, 19.466], [5.521, 2.604, 13.98], [2.804, 0.733, 23.493], [3.306, 3.087, 16.307], [10.497, 7.722, 23.547], [8.536, 6.171, 19.438], [5.24, 7.728, 23.551], [2.425, 3.374, 14.473], [9.471, 0.735, 19.775], [8.058, 0.728, 23.511], [0.454, 4.205, 17.988], [4.094, 2.478, 23.122], [4.26, 1.201, 16.069], [2.843, 5.974, 21.53], [1.895, 2.194, 17.769], [1.431, 4.226, 22.015], [2.849, 9.489, 21.532], [1.674, 0.734, 19.893], [5.575, 9.481, 21.74], [8.346, 2.574, 19.351], [3.561, 6.469, 13.214], [2.8, 4.229, 23.488], [9.352, 2.474, 23.132], [0.315, 5.975, 21.732], [7.381, 3.328, 17.432], [8.055, 7.729, 23.505], [6.685, 4.229, 22.031], [10.497, 4.225, 23.55], [10.222, 4.32, 16.142], [2.847, 2.476, 21.531], [8.113, 3.065, 14.134], [2.801, 7.73, 23.483], [9.118, 10.186, 17.455], [8.124, 9.693, 19.381], [10.321, 6.198, 18.135], [9.349, 5.974, 23.131], [4.262, 9.306, 17.757], [8.054, 4.227, 23.505], [8.104, 9.486, 21.549], [0.361, 0.743, 18.304], [0.001, 0.725, 23.552], [6.937, 7.796, 19.939], [6.689, 0.729, 22.034], [6.712, 9.419, 17.983], [5.574, 2.478, 21.741], [6.684, 7.729, 22.032], [4.585, 6.003, 17.96], [4.885, 8.416, 13.509], [3.754, 8.694, 11.829], [9.259, 0.14, 14.894], [7.127, 6.114, 18.033], [5.275, 7.77, 15.181], [8.103, 8.46, 15.681], [1.984, 2.253, 12.889], [6.934, 4.139, 19.91], [6.986, 7.295, 14.862], [8.341, 4.096, 15.78], [3.077, 0.935, 11.948], [3.344, 3.872, 12.196], [1.738, 7.558, 19.822], [5.474, 0.894, 14.674], [2.676, 7.124, 11.776], [6.893, 0.99, 19.5], [1.052, 0.92, 14.003], [5.899, 6.096, 10.282], [3.751, 4.77, 13.91], [9.437, 4.331, 19.515], [0.439, 7.854, 18.536]]}, "structure_after_r2SCAN": {"cell_angstrom": [10.5, 10.5, 29.0], "elements": "O O O Si O Si O Si O O O Si Si O Si O Si O O Si O O O Si Si O O O Si Si O Si O Si O Si O Si O Si O O Si O Si O O O O Si O O O O O O O O O O Si O Si O Si O O O O O Si O Hf Hf O Hf O O O O O O Hf O Hf Hf O Hf O Hf O O O O O Hf Hf Hf O O Hf O Hf O O O O Hf Hf O O O Hf O O O Hf O O Hf O O O Hf O O O O O O Hf O Hf O O O Hf O O Hf O O Hf O Ga O O O O O Sn O Ga Sn O O O Ga Ga O O O Ga O Ga", "tags": "111010011010001111101001000000111001010101100100101101010011110010001110222112122122121111221112111212121121212122121122212221212111212212121221111111111111111111111", "positions_angstrom": [[2.945, 5.676, 10.23], [4.206, 4.739, 15.76], [2.316, 9.661, 9.978], [3.048, 6.274, 8.678], [4.638, 0.203, 10.045], [3.704, 4.766, 6.212], [3.866, 1.414, 7.723], [3.42, 10.211, 11.021], [10.407, 9.468, 12.885], [5.513, 8.206, 5.598], [5.096, 3.831, 10.054], [8.765, 9.824, 6.531], [5.03, 0.634, 8.54], [2.208, 0.648, 5.774], [10.245, 8.534, 11.552], [7.532, 10.174, 11.656], [5.699, 7.395, 9.222], [8.738, 7.871, 11.53], [8.53, 1.567, 10.03], [8.962, 6.721, 6.722], [0.679, 3.066, 11.483], [8.94, 5.704, 8.001], [10.147, 10.12, 5.686], [3.544, 4.066, 10.47], [7.987, 1.631, 8.517], [7.657, 6.452, 5.751], [0.04, 3.918, 9.159], [5.44, 9.821, 7.648], [5.764, 9.775, 6.041], [8.961, 4.293, 8.798], [6.676, 0.907, 15.524], [7.272, 8.6, 11.536], [0.744, 1.317, 9.394], [3.611, 1.467, 6.123], [2.461, 5.691, 5.61], [7.937, 10.4, 15.752], [8.666, 0.412, 7.72], [8.081, 1.161, 11.519], [1.766, 6.825, 7.856], [0.948, 10.215, 9.344], [6.324, 6.992, 7.795], [7.86, 4.401, 9.989], [6.685, 3.31, 13.043], [6.371, 1.542, 8.59], [6.106, 6.777, 6.19], [1.75, 5.161, 17.266], [8.414, 3.063, 7.868], [5.112, 5.533, 5.787], [2.529, 3.167, 9.614], [1.471, 6.856, 6.247], [6.473, 8.523, 10.084], [10.29, 9.454, 10.188], [4.819, 0.511, 5.446], [3.44, 8.295, 19.376], [8.879, 8.308, 7.127], [6.491, 4.666, 12.183], [3.632, 4.993, 7.833], [3.628, 3.132, 5.8], [0.922, 7.418, 11.57], [9.365, 1.317, 12.455], [10.133, 0.43, 13.564], [6.408, 8.108, 12.844], [1.202, 9.896, 6.193], [1.726, 8.403, 5.713], [6.387, 4.707, 10.576], [1.096, 9.805, 7.797], [4.09, 7.516, 8.876], [7.354, 10.024, 5.714], [6.872, 2.125, 11.97], [4.799, 10.65, 13.311], [0.956, 2.825, 9.924], [10.402, 6.494, 5.98], [3.305, 10.079, 22.803], [8.562, 10.074, 22.815], [4.452, 1.326, 23.237], [2.242, 9.946, 19.079], [0.936, 4.746, 19.575], [-0.474, 3.074, 21.418], [3.374, 1.204, 19.261], [4.777, 6.578, 21.418], [4.448, 4.829, 23.232], [9.144, 3.034, 17.631], [3.301, 6.575, 22.802], [7.308, 3.074, 21.232], [4.656, 1.11, 17.697], [0.643, 1.326, 21.7], [3.554, 4.871, 19.485], [4.871, 8.322, 17.875], [6.826, 5.812, 14.79], [2.397, 6.404, 19.077], [-0.472, 10.076, 21.42], [7.303, 6.578, 21.231], [0.594, 9.947, 17.742], [8.62, 8.617, 19.228], [3.965, 3.168, 17.84], [0.638, 8.325, 21.696], [5.024, 5.01, 17.812], [2.393, 3.085, 19.22], [5.258, 3.124, 13.834], [2.012, 1.331, 23.175], [2.662, 3.531, 16.178], [9.705, 8.32, 23.23], [7.707, 6.711, 19.121], [4.447, 8.326, 23.233], [2.306, 3.695, 14.252], [8.704, 1.346, 19.476], [7.266, 1.326, 23.193], [-0.243, 4.838, 17.731], [3.302, 3.075, 22.804], [3.889, 1.719, 15.859], [2.051, 6.572, 21.213], [1.268, 2.626, 17.468], [0.639, 4.824, 21.697], [2.056, 10.087, 21.215], [0.901, 1.332, 19.61], [4.783, 10.079, 21.423], [7.606, 3.185, 19.076], [3.642, 6.372, 13.163], [2.008, 4.827, 23.171], [8.56, 3.072, 22.814], [-0.477, 6.573, 21.414], [6.683, 3.78, 17.185], [7.262, 8.327, 23.188], [5.893, 4.827, 21.714], [9.705, 4.823, 23.232], [9.71, 4.872, 15.827], [2.055, 3.074, 21.214], [7.884, 3.243, 14.093], [2.009, 8.328, 23.165], [8.51, 10.632, 17.292], [7.4, 10.247, 19.1], [9.553, 6.769, 17.819], [8.557, 6.572, 22.814], [3.517, 9.922, 17.474], [7.262, 4.825, 23.188], [7.312, 10.084, 21.232], [-0.364, 1.316, 18.026], [-0.791, 1.323, 23.235], [6.144, 8.341, 19.573], [5.897, 1.327, 21.717], [6.006, 10.048, 17.664], [4.782, 3.076, 21.424], [5.892, 8.327, 21.715], [3.818, 6.627, 17.607], [4.767, 8.871, 13.523], [3.661, 8.776, 11.896], [9.236, 0.375, 14.895], [6.398, 6.689, 17.598], [5.021, 8.262, 15.248], [7.818, 8.815, 15.517], [1.964, 2.401, 12.78], [6.192, 4.794, 19.542], [6.698, 7.573, 14.877], [7.852, 4.41, 15.652], [2.773, 0.949, 11.769], [3.389, 3.796, 12.043], [0.96, 8.134, 19.519], [5.154, 1.337, 14.569], [2.657, 7.117, 11.881], [6.13, 1.54, 19.302], [0.987, 1.196, 13.99], [5.886, 6.174, 10.237], [3.964, 4.711, 13.84], [8.701, 4.91, 19.226], [-0.353, 8.438, 18.236]]}, "run_times": ["melt and quench of 2 cells with the learned potential PET-MAD, 64 runs (165 atoms): 4,170 to 7,216 s each on 4 vCPUs (AMD EPYC).", "r²SCAN relaxation, 128 runs (165 atoms): 129 to 1,462 s each on 16 vCPUs (AMD EPYC, Intel Xeon).", "HSE06 single point, 4 runs (165 atoms): 573 to 1,313 s each on 16 vCPUs (AMD EPYC, Intel Xeon)."]}